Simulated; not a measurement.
{"formula": "ErCl3", "space_group": "C2/m", "property": "relaxed structure and ground state", "method": {"name": "PBE0", "program": "our DFT code", "in_general": "The crystal is relaxed with density functional theory in our DFT code, a plane-wave PAW code, using PBE0, a hybrid functional with a quarter of exact exchange, with spin. DFT starts from a learned potential's guess (PET-MAD or PET-OMat) where that lies near the starting structure, and from the starting structure too where the guess goes far. A few collinear magnetic orders are tried wherever a moment survives, and the relaxation keeps the starting symmetry unless such an order lowers it. All this is at 0 K, for perfectly ordered crystals, without zero-point energy, spin–orbit coupling, a Hubbard U or long-range dispersion forces. Here r²SCAN relaxes each crystal first and searches its magnetic orders. PBE0 then relaxes it again on a coarser k-mesh, and its energy is corrected to the usual mesh by the change that r²SCAN shows between the two. In HSE06, where we tested it, that leaves an error of about 2 meV per atom in an insulator, and up to 20 in a metal. Where both functionals give a crystal no moments and a gap of over 0.15 eV, and r²SCAN shows that the coarser mesh displaces its structure, that is corrected in the same way.", "caveats": ["Holding 4f in the core can leave false steps in formation energy against La and Lu, which keep it in the valence. We haven't measured them in PBE0. A frozen 4f shell overstates the lanthanides' contraction. In our r²SCAN tests against measured cells, insulators' volumes were typically 2% too large with Pr or Nd and 1 to 2% too small with Dy to Tm, against 0.5% too large with Y, La or Lu.", "Our PAW files hold the 4f electrons of Er in the core, as those of a trivalent ion, so its 4f moments and levels are left out unless a method treats that shell by name."]}, "notes": ["Er is calculated as trivalent, with its 4f electrons held in the core, so their moment and levels are left out. Its PAW file is pslibrary's, regenerated by Quantum ESPRESSO 7.5's atomic code with an added f projector that was set by agreement with VASP.", "Holding 4f in the core can leave false steps in formation energy against La and Lu, which keep it in the valence. We haven't measured them in PBE0. A frozen 4f shell overstates the lanthanides' contraction. In our r²SCAN tests against measured cells, insulators' volumes were typically 2% too large with Pr or Nd and 1 to 2% too small with Dy to Tm, against 0.5% too large with Y, La or Lu."], "caution": "Some of these results are doubtful; see the notes after them.", "structure": {"cell": {"a": 6.874, "b": 11.906, "c": 7.269, "beta": 107.82}, "sites": [["Er", "4g", 0, 0.1666, 0], ["Cl", "4i", 0.1949, 0, 0.2133], ["Cl", "8j", 0.2442, 0.1868, 0.7868]], "relaxed_in": "PBE0", "starting_structure": "a measured one from the Crystallography Open Database", "before_relaxation": {"space_group": "C2/m", "cell": {"a": 6.804, "b": 11.746, "c": 6.319, "beta": 110.85}, "sites": [["Er", "4g", 0, 0.1662, 0], ["Cl", "4i", 0.2199, 0, 0.2475], ["Cl", "8j", 0.2411, 0.1776, 0.7537]]}}, "values": {"volume_Å3_per_atom": 35.4, "density_g_per_cm3": 3.21, "band_gap_eV": 7.42, "least_direct_gap_eV": 7.46, "magnetic_order_without_4f_moments": "none"}, "measured": ["Measured at an unlisted temperature: a = 6.804 Å, b = 11.746 Å, c = 6.319 Å and β = 110.85° (European Physical Journal B, 2000; COD 6000034). The relaxed volume is 20.0% larger. In the measured cell, the relaxed fractional coordinates put every atom within 0.23 Å of its measured place."], "notes_on_the_results": {"notes": ["Relaxed ErCl₃: space group C2/m, 8 atoms in the primitive cell, 35.40 Å³ per atom, 3.21 g/cm³", "Neighbours: Er has 6 Cl at 2.62 Å [ErCl₆ octahedron, angles 82 to 97°]. Cl1 has 2 Er at 2.62 Å (98° apart). Cl2 has 2 Er at 2.62 Å (98° apart). The shortest Er–Er distance is 3.97 Å.", "The strongest bonds, judged by their lengths, form layers, and the shortest contact between those is Cl–Cl at 4.46 Å.", "DFT ends in this structure both from the starting structure and from a learned potential's guess. Those two relaxations were in r²SCAN, from whose result PBE0 went on.", "Formation energy: −2.516 eV per atom, from hcp Er (space group P6_3/mmc) and Cl₂ molecules.", "Magnetism: no moments. Er's 4f moment is left out, since its 4f electrons are held in the core.", "r²SCAN had relaxed the crystal to 31.13 Å³ per atom.", "Band gap (PBE0): 7.42 eV, indirect, from a point near k = (0, 0.54, 0) to the zone-boundary point k = (0, 1, 0). At their nearest, the two edges' k-points lie 0.25 Å⁻¹ apart. The least direct gap is 7.46 eV, at the zone-boundary point k = (0, 1, 0). On this structure r²SCAN's gap is 5.80 eV, and its least direct gap is 5.84 eV. Here k is in the reciprocal axes of the conventional cell."], "on_the_method": {"caveats": ["Its layers, chains or molecules are all but unbound in this functional, so its volume probably depends on where the relaxation stopped."]}}, "run_times": {"this_calculation": ["Our DFT code, r²SCAN single point, 4 runs (8 atoms): from 4 s (18 k-points) to 8 s (160 k-points) on 4 vCPUs (AMD EPYC), summing to 25 s.", "Our DFT code, r²SCAN relaxation, 4 runs (8 atoms): from 5 s (36 k-points, 2 steps) to 9 s (32 k-points, 7 steps) on 4 vCPUs (AMD EPYC), summing to 25 s.", "Our DFT code, r²SCAN relaxation (8 atoms, 180 k-points, 2 steps): 8 s on 16 vCPUs (Intel Xeon).", "Our DFT code, PBE0 relaxation, 2 runs (8 atoms, 18 k-points): 35 s (2 steps) and 3.3 min (10 steps) on 16 vCPUs.", "Our DFT code, r²SCAN single point with band energies, 2 runs (8 atoms, 32 k-points): 6 s (bands at 35 k-points) and 9 s (bands at 83 k-points) on 4 vCPUs (AMD EPYC).", "Our DFT code, PBE0 single point with band energies (8 atoms, 3×3×3 k-mesh, bands at 8 k-points): 99 s on 16 vCPUs (AMD EPYC).", "Together these used 95 vCPU-minutes."]}}